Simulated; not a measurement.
{"formula": "Ca3OTe2", "space_group": "C2/c", "property": "electric field gradients and quadrupole couplings", "method": {"name": "r²SCAN+rVV10", "program": "dft", "known_error": "In our tests on 74 crystals, 83 quadrupole couplings of various elements lay typically 10% from the measured ones, and within 25% four times in five, though small ones can be far off."}, "notes": ["The gradients are for atoms at rest. Vzz is the tensor's principal value of largest size. A coupling is the size of eQVzz/h, for the isotope's tabulated quadrupole moment Q (Stone, IAEA, INDC(NDS)-0833, 2021). A site's number counts its element's sites in the structure's order.", "Spin–orbit coupling is left out, which can move the gradients at and beside Te. In our tests it moved some heavy elements' by next to nothing, and Bi's in Bi₂Se₃ by over half.", "The remaining notes are on the crystal's structure and ground state.", "The gap in r²SCAN+rVV10 is typically 20 to 30% too narrow, by our tests.", "With spin–orbit coupling a gap in r²SCAN+rVV10 is usually too narrow, so it needn't be nearer the real one than the gap without."], "caution": "The crystal's structure or ground state is in some doubt; see the notes after the results.", "values": {"sites": {"Ca1": {"Vzz_1e21_V_per_m2": -10.2, "asymmetry": 0.2, "isotope": "43Ca", "quadrupole_coupling_size_MHz": 10.0, "highest_NQR_line_MHz": 2.14}, "Ca2": {"Vzz_1e21_V_per_m2": -5.06, "asymmetry": 0.42, "isotope": "43Ca", "quadrupole_coupling_size_MHz": 4.99, "highest_NQR_line_MHz": 1.05}, "Ca3": {"Vzz_1e21_V_per_m2": -4.76, "asymmetry": 0.23, "isotope": "43Ca", "quadrupole_coupling_size_MHz": 4.69, "highest_NQR_line_MHz": 1.0}, "Ca4": {"Vzz_1e21_V_per_m2": -4.7, "asymmetry": 0.5, "isotope": "43Ca", "quadrupole_coupling_size_MHz": 4.64, "highest_NQR_line_MHz": 0.967}, "O": {"Vzz_1e21_V_per_m2": -0.47, "asymmetry": 0.62, "Vzz_axis": "at 32° to its shortest bond (to Ca)", "isotope": "17O", "quadrupole_coupling_size_MHz": 0.288, "highest_NQR_line_MHz": 0.081}, "Te1": {"Vzz_1e21_V_per_m2": 3.96, "asymmetry": 0.47}, "Te2": {"Vzz_1e21_V_per_m2": -7.59, "asymmetry": 0.14}}}, "structure": {"cell": {"a": 6.601, "b": 13.283, "c": 14.732, "beta": 93.38}, "sites": [["Ca", "4e", 0, 0.0005, 0.25], ["Ca", "4e", 0, 0.4124, 0.25], ["Ca", "8f", 0.2011, 0.3377, 0.8645], ["Ca", "8f", 0.2412, 0.0932, 0.5425], ["O", "8f", 0.229, 0.4998, 0.8338], ["Te", "8f", 0.2226, 0.2023, 0.3472], ["Te", "8f", 0.2419, 0.1057, 0.9262]], "relaxed_in": "r²SCAN+rVV10", "starting_structure": "a calculated one from the Alexandria database"}, "ground_state": {"method": "r²SCAN+rVV10", "program": "dft", "energy_above_hull_meV_per_atom": 61, "magnetic_order": "none"}, "notes_on_the_results": {"notes": ["By Löwdin's projections, O's p orbital along the axis of Vzz holds 1.69 electrons, and the two across it 1.68 each on average. These counts move charge from anions to cations, so they compare only between sites with like neighbours, and to about 0.03 electron. In our tests an imbalance of under 0.2 electron followed the gradient poorly.", "The remaining notes are on the crystal's structure and ground state.", "The ground state's band edges weren't searched for again with spin–orbit coupling, so its gap with that may be too wide."]}, "run_times": {"this_property": ["r²SCAN+rVV10 single point with electric field gradients (24 atoms, 75 k-points): 20 s on 16 vCPUs (AMD EPYC).", "r²SCAN+rVV10 single point (24 atoms, 75 k-points): 31 s on 16 vCPUs (AMD EPYC).", "Together these used 14 vCPU-minutes."]}}